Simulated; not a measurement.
{"formula": "Sr4AgZn3", "space_group": "Pmm2", "property": "electric field gradients and quadrupole couplings", "method": {"name": "r²SCAN", "program": "dft", "known_error": "In our tests on 74 crystals, 83 quadrupole couplings of various elements lay typically 10% from the measured ones, and within 25% four times in five, though small ones can be far off."}, "notes": ["The gradients are for atoms at rest. Vzz is the tensor's principal value of largest size. A coupling is the size of eQVzz/h, for the isotope's tabulated quadrupole moment Q (Stone, IAEA, INDC(NDS)-0833, 2021). A site's number counts its element's sites in the structure's order."], "caution": "Some of these results are doubtful; see the notes after them.", "structure": {"cell": {"a": 4.643, "b": 4.581, "c": 11.859}, "sites": [["Sr", "1a", 0, 0, 0], ["Sr", "1b", 0, 0.5, 0.2838], ["Sr", "1c", 0.5, 0, 0.4982], ["Sr", "1d", 0.5, 0.5, 0.7858], ["Ag", "1a", 0, 0, 0.7018], ["Zn", "1b", 0, 0.5, 0.5823], ["Zn", "1c", 0.5, 0, 0.1959], ["Zn", "1d", 0.5, 0.5, 0.0873]], "relaxed_in": "r²SCAN", "starting_structure": "a calculated one from the Alexandria database"}, "values": {"sites": {"Sr1": {"Vzz_1e21_V_per_m2": -1.87, "asymmetry": 0.92, "isotope": "87Sr", "quadrupole_coupling_size_MHz": 13.8, "highest_NQR_line_MHz": 2.14}, "Sr2": {"Vzz_1e21_V_per_m2": 1.7, "asymmetry": 0.87, "isotope": "87Sr", "quadrupole_coupling_size_MHz": 12.5, "highest_NQR_line_MHz": 1.95}, "Sr3": {"Vzz_1e21_V_per_m2": 1.81, "asymmetry": 0.7, "isotope": "87Sr", "quadrupole_coupling_size_MHz": 13.4, "highest_NQR_line_MHz": 2.14}, "Sr4": {"Vzz_1e21_V_per_m2": -2.7, "asymmetry": 0.07, "isotope": "87Sr", "quadrupole_coupling_size_MHz": 19.9, "highest_NQR_line_MHz": 3.32}, "Ag": {"Vzz_1e21_V_per_m2": -6.4, "asymmetry": 0.95}, "Zn1": {"Vzz_1e21_V_per_m2": 2.74, "asymmetry": 0.61, "Vzz_axis": "along a", "isotope": "67Zn", "quadrupole_coupling_size_MHz": 8.08, "highest_NQR_line_MHz": 2.28}, "Zn2": {"Vzz_1e21_V_per_m2": -4.03, "asymmetry": 0.78, "Vzz_axis": "along b", "isotope": "67Zn", "quadrupole_coupling_size_MHz": 11.9, "highest_NQR_line_MHz": 3.26}, "Zn3": {"Vzz_1e21_V_per_m2": -3.9, "asymmetry": 0.88, "Vzz_axis": "along b", "isotope": "67Zn", "quadrupole_coupling_size_MHz": 11.5, "highest_NQR_line_MHz": 3.1}}}, "ground_state": {"method": "r²SCAN", "program": "dft", "energy_above_hull_meV_per_atom": 5, "magnetic_order": "none"}, "notes_on_the_results": {"notes": ["At Zn2, a coarser mesh of k-points changes the gradient by 5%.", "At Zn3, a coarser mesh of k-points changes the gradient by 7%.", "At Sr1, Sr2, Sr3, Sr4 and Ag, a coarser mesh of k-points may change the gradient by up to a quarter, or by 0.04 × 10²¹ V/m² where it is small.", "Where the asymmetry is near 1, Vzz's sign and axis say little."]}, "run_times": {"this_property": ["r²SCAN single point with electric field gradients, 2 runs (8 atoms): 20 s (720 k-points) and 39 s (1,560 k-points) on 16 vCPUs (AMD EPYC)."]}}